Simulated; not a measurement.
{"material": "AlN with Ca on 16.7% of the cation sites and Si on 16.7% of the cation sites, stress-free", "series": ["AlN with 8 X on cation sites and 8 Si on cation sites, in a cell of 48 formula units, stress-free: the element X changes", "AlN with 8 Ca on cation sites and 8 X on cation sites, in a cell of 48 formula units, stress-free: the element X changes", "AlN with n Ca on cation sites and n Si on cation sites, in a cell of 48 formula units, stress-free: the number n changes"], "method": "Plane-wave PAW DFT in our DFT code, with static nuclei, in a neutral periodic cell of 48 formula units, Al32Ca8Si8N48. Structures were searched with the learned potential PET-MAD, which also proposed the steps, and relaxed on r²SCAN+rVV10's forces at the k-point (¼, ¼, ¼). Values in r²SCAN, PBEsol and LDA are each relaxed again in that functional, on its own lattice, and HSE06's are single points on the r²SCAN+rVV10 structures. Energies, gaps and charges are taken on four k-points that include Γ, after a search for lower electronic states, which also tries spin in the main method, and in the others if the gap is narrow. A gap is between the last filled and the first empty level there, a defect's included. The smooth cutoff is centred at 570 eV, or 510 eV in HSE06. The cell's size and c/a are free, and it keeps its hexagonal shape. The cations are in one fixed quasi-random arrangement. Coordinations are Hoppe's effective ones, with their weighted bond lengths. The dopants' and vacancies' sites aren't searched again in the reversed state, so it can differ in energy. Uniform reversal is a climbing elastic band on which the columns of atoms along c are held in step. The atoms are otherwise free. A barrier is its top over the starting state. That top wasn't tested for a second unstable direction, so a lower way may lie beside it. The polarisation is half the charge that a reversal moves along c, by Berry phases. Those phases, and the images' and the reversed state's energies, are at (¼, ¼, ¼). The steepest slope is the field along c at which the band's own path would run downhill throughout. Nothing is relaxed in a field, so it only estimates the intrinsic coercive field. Real films switch by nuclei and moving walls, at lower fields. The free path holds no atoms, and its barrier depends on the cell's size. It was searched with PET-MAD, on which its way between the saddles rests. The other methods have only the saddle that is highest in the main one.", "known_errors": ["The checks against measurements give mean differences, for r²SCAN+rVV10 unless another method is named. Our marks were set beforehand. A value's is in brackets, and changes between compositions or stresses have to be within 50% of their size, with 80% going the right way.", "The polarisation, against the remanent one of AlScN, AlBN, AlYN, AlGdN, GaScN and ZnMgO films: 7% off on 15 values (mark 10%); the changes are 37% off; 6 of 6 go the right way. This met our marks.", "The steepest slope of a uniform reversal's energy against its polarisation, in stress-free cells, against alloy films' coercive fields: 4.0 times as large on 9 values (mark 50%). This missed our marks. In clamped AlScN it's 6 times. Films switch by nuclei and moving walls.", "That slope's relative changes, against those of coercive fields: the changes are 39% off; 12 of 14 go the right way. This met our marks.", "Barriers have no measured values. Other dopants weren't checked, nor the effects of vacancies.", "VASP's r²SCAN+rVV10 differs by 1% on 6 barriers (of 228 meV per formula unit on average).", "In undoped crystals, on 24 barriers (of 409 meV per formula unit on average), the differences from the RPA are 3% for r²SCAN+rVV10, 4% for r²SCAN, 8% for PBEsol, 4% for LDA and 2% for HSE06.", "The free path is searched twice, the second time harder, and the lower sound one is kept. ", "Our DFT code warns that the Berry phases' mesh is coarse, but 2×2×4 k-points changed 7 polarisations by 0.2% at most.", "Another quasi-random arrangement of the dopants changed 12 uniform barriers by 4% on average, and 19 meV per formula unit at most."], "starting_state": {"r²SCAN+rVV10": {"a_A": 3.181, "c_A": 5.078, "c_over_a": 1.596, "mean_u": 0.3833, "least_and_most_buckling_of_a_column_A": [0.18, 0.76], "volume_per_cation_site_A3": 22.24, "by_element": {"Al": {"coordination": 3.8, "bond_A": 1.893, "bader_charge_e": 2.49}, "Ca": {"coordination": 4.0, "bond_A": 2.254, "bader_charge_e": 1.43}, "Si": {"coordination": 3.8, "bond_A": 1.772, "bader_charge_e": 3.12}, "N": {"coordination": 3.3, "bond_A": 1.869, "bader_charge_e": -2.42}}}, "gap_eV": {"r²SCAN+rVV10": 2.92, "HSE06": 3.68}}, "uniform_reversal": {"by the layered hexagonal structure": {"motion": "Each buckled layer flattens, and buckles the other way.", "barrier_meV_per_formula_unit": {"r²SCAN+rVV10": 319.7, "r²SCAN": 330.4, "PBEsol": 264.6, "LDA": 260.4, "HSE06": 318.8}, "polarisation_uC_per_cm2": {"r²SCAN+rVV10": 127.6, "r²SCAN": 127.2, "PBEsol": 126.7, "LDA": 128.8}, "steepest_slope_as_a_field_there_and_back_MV_per_cm": {"r²SCAN+rVV10": [38.0, 38.7], "r²SCAN": [39.5, 40.2], "PBEsol": [32.5, 33.0], "LDA": [32.6, 33.1]}, "reversed_state's_energy_meV_per_formula_unit": {"r²SCAN+rVV10": -8.5, "r²SCAN": -8.0, "PBEsol": -7.8, "LDA": -8.8}, "r²SCAN+rVV10": {"anions'_mean_travel_against_the_cations_A": 1.181, "effective_charge_of_an_anion_over_that_travel_e": -3.0, "images": {"charge_switched_uC_per_cm2": [0.0, 5.4, 14.2, 27.9, 49.5, 81.7, 124.6, 171.5, 205.1, 227.2, 241.2, 249.6, 255.3], "energy_meV_per_formula_unit": [0.0, 15.5, 60.3, 130.7, 215.6, 290.0, 319.7, 288.2, 212.0, 124.4, 51.8, 7.6, -8.5], "largest_force_left_eV_per_A": 0.03}}, "top": {"r²SCAN+rVV10": {"a_A": 3.365, "c_A": 4.295, "c_over_a": 1.276, "mean_u": 0.4975, "least_and_most_buckling_of_a_column_A": [-0.01, 0.09], "volume_per_cation_site_A3": 21.06, "by_element": {"Al": {"coordination": 4.3, "bond_A": 1.95, "bader_charge_e": 2.51}, "Ca": {"coordination": 4.8, "bond_A": 2.227, "bader_charge_e": 1.39}, "Si": {"coordination": 3.9, "bond_A": 1.816, "bader_charge_e": 3.09}, "N": {"coordination": 3.8, "bond_A": 1.931, "bader_charge_e": -2.42}}}, "gap_eV": {"r²SCAN+rVV10": 2.63, "HSE06": 3.42}}}}, "lowest_free_path_found": {"search": "PET-MAD relaxed 10 paths, towards 1 reversed state. The one that was kept, by its r²SCAN+rVV10 top, began as the route by the layered hexagonal structure, taken by single columns. It has 18 high summits in PET-MAD, of which r²SCAN+rVV10 refined 1.", "barrier_meV_per_formula_unit": {"r²SCAN+rVV10": 65.2, "r²SCAN": 62.7, "PBEsol": 63.6, "LDA": 65.8, "HSE06": 63.3}, "r²SCAN+rVV10": {"barrier_eV_per_cell": 3.13, "barrier_over_the_lowest_uniform_one": 0.2, "columns_at_the_top": {"under a fifth of the way": 17, "on their way": 1, "over four fifths of the way": 6}}, "top": {"r²SCAN+rVV10": {"a_A": 3.187, "c_A": 5.127, "c_over_a": 1.609, "mean_u": 0.4405, "least_and_most_buckling_of_a_column_A": [-0.72, 0.79], "volume_per_cation_site_A3": 22.55, "by_element": {"Al": {"coordination": 3.8, "bond_A": 1.89, "bader_charge_e": 2.49}, "Ca": {"coordination": 4.2, "bond_A": 2.269, "bader_charge_e": 1.43}, "Si": {"coordination": 3.7, "bond_A": 1.766, "bader_charge_e": 3.1}, "N": {"coordination": 3.3, "bond_A": 1.867, "bader_charge_e": -2.42}}}, "gap_eV": {"r²SCAN+rVV10": 2.81, "HSE06": 3.56}}}, "changes": {"from": "AlN, stress-free", "the barrier to uniform reversal by the layered hexagonal structure, in meV per formula unit": {"r²SCAN+rVV10": 93.5, "r²SCAN": 95.6, "PBEsol": 70.1, "LDA": 66.3, "HSE06": 95.2, "methods_agree_on_the_sign": "yes"}, "the barrier on the lowest free path found, in meV per formula unit": {"r²SCAN+rVV10": -29.8, "r²SCAN": -28.7, "PBEsol": -28.9, "LDA": -30.2, "HSE06": -28.7, "methods_agree_on_the_sign": "yes"}, "the polarisation that reverses by the layered hexagonal structure, in μC/cm²": {"r²SCAN+rVV10": -7.4, "r²SCAN": -7.5, "PBEsol": -7.1, "LDA": -7.2, "methods_agree_on_the_sign": "yes"}}, "r²SCAN+rVV10_structure_at_the_top_by_the_layered_hexagonal_structure": {"cell_A": [[10.096, 0.0, 0.0], [0.0, 11.658, 0.0], [0.0, 0.0, 8.59]], "fractional_positions": {"Al": "0.0012 0.0003 0.9768; 0.1657 0.2523 0.9730; 0.0019 0.1646 0.2194; 0.9976 0.9971 0.4637; 0.1664 0.2494 0.4687; 0.9990 0.1667 0.7219; 0.1553 0.4157 0.7190; 0.9905 0.6609 0.2291; 0.1647 0.9119 0.2227; 0.0003 0.5001 0.4737; 0.9877 0.6625 0.7105; 0.1546 0.9047 0.7185; 0.3366 0.1693 0.2252; 0.4991 0.4220 0.2235; 0.4984 0.2573 0.4754; 0.3244 0.5046 0.9523; 0.5017 0.7376 0.9774; 0.5065 0.9147 0.2206; 0.5196 0.7466 0.4677; 0.5153 0.9039 0.7234; 0.8385 0.2582 0.9693; 0.6664 0.1804 0.2356; 0.6734 0.0015 0.4668; 0.8397 0.2486 0.4729; 0.6733 0.1714 0.7064; 0.8394 0.4144 0.7084; 0.6724 0.4915 0.9710; 0.8308 0.9266 0.2130; 0.6689 0.5004 0.4756; 0.8303 0.7578 0.4715; 0.6834 0.6641 0.7231; 0.8365 0.9236 0.7240", "Ca": "0.1692 0.4182 0.2209; 0.3305 0.9929 0.9686; 0.3366 0.9920 0.4730; 0.3323 0.1531 0.7203; 0.5021 0.4258 0.7215; 0.3310 0.6957 0.7185; 0.6590 0.0219 0.9714; 0.8330 0.7519 0.9749", "Si": "0.0022 0.4974 0.9682; 0.1599 0.7390 0.9805; 0.1527 0.7428 0.4635; 0.5026 0.2652 0.9704; 0.3361 0.6614 0.2277; 0.3245 0.5037 0.4926; 0.8327 0.4168 0.2352; 0.6676 0.6570 0.2227", "N": "0.0006 0.0010 0.2211; 0.1640 0.2326 0.2150; 0.0000 0.1649 0.4663; 0.1696 0.4245 0.4833; 0.0076 0.0037 0.7162; 0.1468 0.2580 0.7226; 0.9988 0.1671 0.9724; 0.1525 0.4227 0.9573; 0.9706 0.5022 0.2225; 0.1721 0.7316 0.2266; 0.0030 0.6637 0.4595; 0.1410 0.8889 0.4532; 0.9937 0.5019 0.7169; 0.1298 0.7512 0.7156; 0.0231 0.6456 0.9792; 0.1390 0.8845 0.9868; 0.3318 0.9935 0.2202; 0.5044 0.2607 0.2287; 0.3341 0.1877 0.4555; 0.4881 0.4351 0.4602; 0.3329 0.9393 0.7201; 0.5180 0.2451 0.7177; 0.3489 0.1972 0.9886; 0.4969 0.4192 0.9860; 0.3507 0.5166 0.2226; 0.4985 0.7282 0.2346; 0.3150 0.6618 0.4536; 0.5298 0.9007 0.4526; 0.3067 0.5042 0.7173; 0.5364 0.7462 0.7128; 0.3208 0.6709 0.9904; 0.5121 0.8886 0.9878; 0.6718 0.0148 0.2354; 0.8391 0.2660 0.2220; 0.6722 0.1776 0.4652; 0.8361 0.4156 0.4662; 0.6696 0.0061 0.7001; 0.8381 0.2526 0.7181; 0.6631 0.2130 0.9773; 0.8491 0.4244 0.9746; 0.6790 0.4925 0.2254; 0.8241 0.7476 0.2304; 0.6754 0.6581 0.4423; 0.8375 0.9194 0.4681; 0.6960 0.5092 0.7184; 0.8342 0.7508 0.6957; 0.6487 0.6455 0.9999; 0.8443 0.9328 0.9664"}}, "run_times": ["one route's r²SCAN+rVV10 relaxations and elastic bands in our DFT code, with starts and steps from PET-MAD (96 atoms): 743 s on 8 vCPUs (AMD EPYC).", "a search for paths with PET-MAD, and its r²SCAN+rVV10 saddles in our DFT code, 2 runs (96 atoms): 2,554 to 4,631 s each on 16 vCPUs (AMD EPYC, Intel Xeon).", "r²SCAN+rVV10 single points in our DFT code, with a search for lower electronic states and Bader charges (96 atoms): 313 s on 16 vCPUs (AMD EPYC).", "the phases, bands and saddle relaxed again in r²SCAN, in our DFT code, with steps from PET-MAD (96 atoms): 517 s on 8 vCPUs (AMD EPYC).", "r²SCAN single points in our DFT code, with a search for lower electronic states (96 atoms): 64 s on 16 vCPUs (AMD EPYC).", "the phases, bands and saddle relaxed again in PBEsol, in our DFT code, with steps from PET-MAD (96 atoms): 493 s on 8 vCPUs (AMD EPYC).", "PBEsol single points in our DFT code, with a search for lower electronic states (96 atoms): 39 s on 16 vCPUs (AMD EPYC).", "the phases, bands and saddle relaxed again in LDA, in our DFT code, with steps from PET-MAD (96 atoms): 484 s on 8 vCPUs (AMD EPYC).", "LDA single points in our DFT code, with a search for lower electronic states (96 atoms): 129 s on 16 vCPUs (Intel Xeon).", "HSE06 single points in our DFT code, with a search for lower electronic states (96 atoms): 35 s on one H200.", "r²SCAN+rVV10 single points in our DFT code, with a search for lower electronic states and Berry phases (96 atoms): 91 s on 16 vCPUs (AMD EPYC).", "r²SCAN single points in our DFT code, with a search for lower electronic states and Berry phases (96 atoms): 84 s on 16 vCPUs (AMD EPYC).", "PBEsol single points in our DFT code, with a search for lower electronic states and Berry phases (96 atoms): 65 s on 16 vCPUs (AMD EPYC).", "LDA single points in our DFT code, with a search for lower electronic states and Berry phases (96 atoms): 69 s on 16 vCPUs (AMD EPYC)."]}